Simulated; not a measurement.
{"formula": "Ba2Pd5Au5", "space_group": "Pmmm", "property": "electric field gradients and quadrupole couplings", "method": {"name": "r²SCAN", "program": "our DFT code", "known_error": "These runs use's own PAW data, which differ from the ground state's."}, "notes": ["The gradients are for atoms at rest. Vzz is the tensor's principal value of largest size. A coupling is the size of eQVzz/h, for the isotope's tabulated quadrupole moment Q (Stone, IAEA, INDC(NDS)-0833, 2021). A site's number counts its element's sites in the structure's order.", "Spin–orbit coupling is left out, which can move the gradients at and beside Au. In our tests it moved some heavy elements' by next to nothing, and Bi's in Bi₂Se₃ by over half."], "caution": "Some of these results are doubtful; see the notes after them.", "structure": {"cell": {"a": 4.431, "b": 5.692, "c": 9.884}, "sites": [["Ba", "1a", 0, 0, 0], ["Ba", "1g", 0, 0.5, 0.5], ["Pd", "1d", 0.5, 0, 0.5], ["Pd", "4v", 0.5, 0.2484, 0.2498], ["Au", "1f", 0.5, 0.5, 0], ["Au", "2q", 0, 0, 0.3334], ["Au", "2r", 0, 0.5, 0.1736]], "relaxed_in": "r²SCAN", "starting_structure": "a calculated one from the Open Quantum Materials Database"}, "values": {"sites": {"Ba1": {"Vzz_1e21_V_per_m2": 9.67, "asymmetry": 0.3, "isotope": "137Ba", "quadrupole_coupling_size_MHz": 55.2, "highest_NQR_line_MHz": 28.0}, "Ba2": {"Vzz_1e21_V_per_m2": 9.96, "asymmetry": 0.03, "isotope": "137Ba", "quadrupole_coupling_size_MHz": 56.8, "highest_NQR_line_MHz": 28.4}, "Pd1": {"Vzz_1e21_V_per_m2": -7.52, "asymmetry": 0.71, "isotope": "105Pd", "quadrupole_coupling_size_MHz": 120, "highest_NQR_line_MHz": 33.3}, "Pd2": {"Vzz_1e21_V_per_m2": -7.12, "asymmetry": 0.72, "isotope": "105Pd", "quadrupole_coupling_size_MHz": 114, "highest_NQR_line_MHz": 31.5}, "Au1": {"Vzz_1e21_V_per_m2": -29.0, "asymmetry": 0.89, "Vzz_axis": "along c", "isotope": "197Au", "quadrupole_coupling_size_MHz": 383, "highest_NQR_line_MHz": 216}, "Au2": {"Vzz_1e21_V_per_m2": -29.5, "asymmetry": 0.0, "Vzz_axis": "along a", "isotope": "197Au", "quadrupole_coupling_size_MHz": 390, "highest_NQR_line_MHz": 195}, "Au3": {"Vzz_1e21_V_per_m2": -29.8, "asymmetry": 0.27, "Vzz_axis": "along a", "isotope": "197Au", "quadrupole_coupling_size_MHz": 394, "highest_NQR_line_MHz": 200}}}, "ground_state": {"method": "r²SCAN", "program": "our DFT code", "energy_above_hull_meV_per_atom": 0, "magnetic_order": "none"}, "notes_on_the_results": {"notes": ["By Löwdin's projections in our DFT code, Au1's d orbitals hold 9.72 electrons, and dxy + dx²−y² − (dxz + dyz)/2 − dz² is +0.03, with z along the axis of Vzz; Au2's d orbitals hold 9.70 electrons, and dxy + dx²−y² − (dxz + dyz)/2 − dz² is +0.05, with z along the axis of Vzz; Au3's d orbitals hold 9.71 electrons, and dxy + dx²−y² − (dxz + dyz)/2 − dz² is +0.04, with z along the axis of Vzz. These counts move charge from anions to cations, so they compare only between sites with like neighbours, and to about 0.03 electron. A positive imbalance makes Vzz more positive, but uneven p orbitals, which aren't counted, often outweigh it.", "The gradient at Pd1 and Pd2 is what is left of large parts that cancel. In our repeats of gradients over 0.3 × 10²¹ V/m² that passed our other checks, our DFT code's and VASP's sizes differed by over a quarter at 3 of 36 sites of Pd.", "The gradient at Au1, Au2 and Au3 is less sure than the known error says. Those of linear gold(I) were 11 to 38% too small, and those of square-planar gold(III) up to 1.9 mm/s off, most of all where the measured one is near zero.", "At Ba1, Ba2, Pd1 and Pd2, a coarser mesh of k-points may change the gradient by up to a quarter, or by 0.04 × 10²¹ V/m² where it is small.", "Where the asymmetry is near 1, Vzz's sign and axis say little."]}, "run_times": {"this_property": ["Our DFT code, r²SCAN single point with electric field gradients (12 atoms, 770 k-points): 57 s on 4 vCPUs (Intel Xeon).", "Our DFT code, r²SCAN single point with electric field gradients on a coarser k-mesh as a check (12 atoms, 360 k-points): 56 s on 4 vCPUs (Intel Xeon).", "Our DFT code, r²SCAN single point (12 atoms, 360 k-points): 19 s on 16 vCPUs (AMD EPYC).", "Together these used 13 vCPU-minutes."]}}